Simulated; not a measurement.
{"formula": "MgIn2Ga6", "space_group": "P6/mmm", "property": "electric field gradients and quadrupole couplings", "method": {"name": "r²SCAN", "program": "dft", "known_error": "In our tests on 74 crystals, 83 quadrupole couplings of various elements lay typically 10% from the measured ones, and within 25% four times in five, though small ones can be far off."}, "notes": ["The gradients are for atoms at rest. Vzz is the tensor's principal value of largest size. A coupling is the size of eQVzz/h, for the isotope's tabulated quadrupole moment Q (Stone, IAEA, INDC(NDS)-0833, 2021).", "Spin–orbit coupling is left out, which can move the gradients at and beside In. In our tests it moved some heavy elements' by next to nothing, and Bi's in Bi₂Se₃ by over half."], "caution": "Some of these results are doubtful; see the notes after them.", "structure": {"cell": {"a": 7.4, "c": 4.068}, "sites": [["Mg", "1a", 0, 0, 0], ["In", "2c", "1/3", "2/3", 0], ["Ga", "6k", 0.3327, 0, 0.5]], "relaxed_in": "r²SCAN", "starting_structure": "a calculated one from the Alexandria database"}, "values": {"sites": {"Mg": {"Vzz_1e21_V_per_m2": 0.23, "asymmetry": 0.0, "isotope": "25Mg", "quadrupole_coupling_size_MHz": 1.13, "highest_NQR_line_MHz": 0.338}, "In": {"Vzz_1e21_V_per_m2": 1.44, "asymmetry": 0.0, "isotope": "115In", "quadrupole_coupling_size_MHz": 26.9, "highest_NQR_line_MHz": 4.48}, "Ga": {"Vzz_1e21_V_per_m2": 9.5, "asymmetry": 0.17, "Vzz_axis": "along c", "isotope": "69Ga", "quadrupole_coupling_size_MHz": 39.3, "highest_NQR_line_MHz": 19.7}}}, "ground_state": {"method": "r²SCAN", "program": "dft", "energy_above_hull_meV_per_atom": 107, "magnetic_order": "none"}, "notes_on_the_results": {"notes": ["By Löwdin's projections, Ga's p orbital along the axis of Vzz holds 0.67 electrons, and the two across it 0.79 each on average. These counts move charge from anions to cations, so they compare only between sites with like neighbours, and to about 0.03 electron. In our tests an imbalance of under 0.2 electron followed the gradient poorly.", "At Mg and In, a coarser mesh of k-points may change the gradient by up to a quarter, or by 0.04 × 10²¹ V/m² where it is small."]}, "run_times": {"this_property": ["r²SCAN single point with electric field gradients (9 atoms, 2,420 k-points): 11 s on 16 vCPUs (AMD EPYC).", "r²SCAN single point with electric field gradients (9 atoms, 1,296 k-points): 28 s on 4 vCPUs (Intel Xeon).", "r²SCAN single point (9 atoms, 588 k-points): 24 s on 4 vCPUs (Intel Xeon).", "Together these used 6.4 vCPU-minutes."]}}